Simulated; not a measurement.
{"material": "amorphous Si₆₂Ba₃₃Sr₅ oxynitride with 35% N", "family": "silicate glasses and oxynitrides", "design": {"base": "Si", "second": "Ba", "second_percent": 33, "third": "Sr", "third_percent": 5, "fourth": null, "fourth_percent": 0, "nitrogen": 35}, "nominal_atomic_percent": {"Ba": 13.87, "N": 20.29, "O": 37.67, "Si": 26.06, "Sr": 2.1}, "method": "One cell of this glass, which learned potentials quenched from the melt and DFT then relaxed. One cell's values scatter about the glass's. Springs kept the hot anions from pairing. So fast a quench leaves more disorder than a real glass has, and the composition may really crystallise or unmix. VASP then calculated the cells in r²SCAN+rVV10 at one k-point, without spin. A cell counts as relaxed if no force is over 0.15 eV/Å. A learned potential proposes how the ions follow a strain or a field, and directions in which it slides are pinned. That can leave one cell's modulus a fifth too high. The moduli are Voigt's averages, an upper bound. Neighbours are counted within 1.32 times the cation's usual distance to its three nearest anions, and their means are over the cations. The mean bond length averages each kind of bond's median. The formation energy is from the elements' crystals and molecules, whose runs had their own cutoff and k-meshes, with no correction. The electrons' responses are plain r²SCAN's. The spectrum is of independent electrons on a finer mesh, with the empty bands raised by HSE06's shift. Tauc's line is fitted where α is 30,000 to 200,000 per cm, and no gap is given where it ends well below the cells' lowest transitions. The index is at 633 nm, from ε∞ in a finite field, with that spectrum's dispersion.", "check_against_measurements": {"summary": "Against measurements on dense films and bulk glasses of oxides and oxynitrides, this method's mean error, and its root-mean-square error in a change, were: density 1% low and 5% (45 cases); Young's modulus 18% low and 21% (29 cases); index 1% high and 3% (34 cases); dielectric constant κ 3% low and 37% (76 cases); Tauc gap 13% low and 23% (31 cases, and 1 with no value). Over amorphous materials of all sorts, they were 1% high and 2% for 50 bond lengths, and 1% high and 13% for 53 coordination numbers. No formation energy or thermal conductivity was compared.", "properties": {"density": {"bar": "met", "least_change_taken_as_resolved": "12%"}, "Young's modulus": {"bar": "missed, with an error in a change of 21% (23% among films), against a bar of 11% and 64% for predicting no change", "least_change_taken_as_resolved": "26%"}, "refractive index": {"bar": "missed, with an error in a change of 4.1% among films, against a bar of 3.5% and 19% for predicting no change", "least_change_taken_as_resolved": "7%"}, "dielectric constant κ": {"bar": "missed, with an error in a change of 37% (45% among films), against a bar of 15% and 90% for predicting no change", "least_change_taken_as_resolved": "57%"}, "Tauc gap": {"bar": "missed, with an error in a change of 23%, against a bar of 9% and 39% for predicting no change", "least_change_taken_as_resolved": "26%"}, "mean bond length": {"bar": "missed, with an error in a change of 2.7% among films, against a bar of 2% and 22% for predicting no change", "least_change_taken_as_resolved": "4%"}, "mean coordination number": {"bar": "missed, with an error in a change of 13% (15% among films), against a bar of 10% and 69% for predicting no change", "least_change_taken_as_resolved": "17%"}}}, "atoms_in_the_cell": {"Ba": 14, "N": 20, "O": 38, "Si": 26, "Sr": 2}, "density_g_per_cm3": 4.016, "youngs_modulus_gpa": 87.385, "mean_coordination": 5.357, "mean_bond_length_angstrom": 2.293, "formation_energy_ev_per_atom": -2.425, "static_dielectric_constant": 9.989, "refractive_index": 1.805, "tauc_gap_ev": 4.392, "bulk_modulus_gpa": 68.411, "shear_modulus_gpa": 33.946, "electronic_dielectric_constant": 3.171, "hse06_gap_between_levels_at_gamma_ev": 3.379, "failures": [], "structure_from_the_learned_potential": {"cubic_cell_side_angstrom": 11.569, "positions_angstrom": {"Ba": [[6.012, 3.447, 6.276], [4.713, 0.294, 3.363], [4.231, 4.401, 10.762], [1.589, 7.397, 5.361], [1.031, 10.159, 9.079], [2.474, 1.846, 7.992], [9.826, 1.044, 1.196], [1.801, 3.414, 2.978], [9.751, 5.012, 4.207], [5.241, 9.255, 11.088], [8.508, 0.031, 5.454], [4.648, 10.11, 6.944], [8.857, 8.16, 7.066], [1.82, 7.254, 0.405]], "N": [[4.249, 7.767, 1.59], [0.237, 4.331, 7.508], [0.339, 10.54, 2.275], [11.419, 5.007, 1.988], [9.702, 9.981, 9.028], [1.727, 11.503, 4.885], [8.82, 7.784, 10.92], [2.941, 5.966, 8.739], [7.046, 9.646, 4.015], [7.128, 11.505, 1.805], [1.469, 3.543, 0.168], [10.832, 0.603, 4.43], [10.933, 5.937, 11.324], [10.414, 6.777, 8.705], [5.687, 2.5, 1.469], [7.598, 1.79, 11.244], [7.021, 5.963, 7.783], [8.892, 6.345, 1.802], [3.702, 11.248, 9.098], [4.322, 8.979, 4.22]], "O": [[6.677, 3.975, 3.584], [2.687, 4.228, 6.419], [7.327, 10.409, 7.603], [1.978, 8.055, 3.022], [4.615, 5.808, 6.548], [7.688, 10.319, 10.379], [0.822, 4.95, 4.786], [6.502, 6.548, 0.692], [10.525, 6.44, 6.153], [6.731, 1.46, 4.409], [5.668, 1.538, 9.287], [5.205, 0.304, 11.515], [3.134, 8.26, 10.09], [4.848, 5.057, 2.026], [6.216, 7.843, 5.918], [3.096, 10.23, 1.998], [8.72, 2.666, 2.691], [1.843, 0.824, 0.949], [0.84, 1.362, 10.056], [3.357, 1.958, 10.616], [9.295, 4.526, 7.738], [10.095, 10.001, 0.233], [1.384, 9.847, 11.539], [7.343, 3.399, 8.917], [2.566, 8.503, 7.505], [11.027, 7.95, 1.715], [4.334, 3.733, 8.261], [1.04, 2.51, 5.547], [8.283, 0.958, 8.764], [4.979, 7.799, 8.24], [4.206, 3.045, 3.731], [10.319, 3.265, 11.454], [6.159, 7.02, 3.391], [9.351, 9.997, 2.679], [7.45, 8.829, 1.363], [0.093, 0.741, 7.199], [8.519, 5.327, 10.111], [8.465, 3.048, 5.301]], "Si": [[10.521, 6.341, 1.406], [9.772, 6.476, 10.189], [9.143, 9.443, 10.554], [1.778, 1.947, 11.23], [6.468, 1.135, 0.788], [1.738, 10.738, 1.209], [5.393, 6.637, 1.993], [7.215, 1.919, 9.653], [8.227, 10.845, 8.858], [1.072, 4.085, 6.107], [0.459, 0.965, 5.653], [5.924, 8.407, 4.31], [3.567, 4.981, 7.586], [10.646, 5.571, 7.545], [11.482, 4.301, 0.374], [7.972, 4.904, 8.615], [4.447, 0.731, 10.105], [5.765, 6.823, 7.15], [5.316, 3.565, 2.692], [3.289, 7.595, 8.65], [0.48, 11.219, 3.809], [7.97, 7.364, 0.857], [3.44, 8.687, 2.801], [7.638, 10.059, 2.48], [7.701, 2.675, 3.925], [10.592, 9.513, 1.733]], "Sr": [[8.025, 4.071, 0.774], [10.536, 2.479, 8.839]]}}, "structure_relaxed_by_dft": {"cubic_cell_side_angstrom": 11.54, "positions_angstrom": {"Ba": [[5.904, 3.454, 6.22], [4.719, 0.248, 3.34], [4.314, 4.357, 10.803], [1.673, 7.336, 5.304], [1.051, 10.156, 9.029], [2.465, 1.87, 7.984], [9.796, 1.014, 1.164], [1.789, 3.339, 2.979], [9.752, 4.964, 4.248], [5.251, 9.223, 11.032], [8.522, 0.082, 5.479], [4.615, 10.125, 6.871], [8.819, 8.15, 7.006], [1.813, 7.212, 0.302]], "N": [[4.236, 7.719, 1.542], [0.249, 4.33, 7.498], [0.345, 10.498, 2.271], [11.369, 4.949, 2.004], [9.672, 9.942, 8.994], [1.703, 11.417, 4.926], [8.775, 7.747, 10.901], [2.947, 6.0, 8.806], [7.016, 9.633, 4.017], [7.127, 11.477, 1.788], [1.486, 3.545, 0.178], [10.83, 0.697, 4.356], [10.897, 5.902, 11.308], [10.382, 6.776, 8.695], [5.638, 2.475, 1.481], [7.554, 1.826, 11.203], [7.02, 5.985, 7.733], [8.872, 6.326, 1.832], [3.675, 11.252, 9.03], [4.286, 8.942, 4.169]], "O": [[6.671, 3.957, 3.568], [2.701, 4.252, 6.45], [7.292, 10.387, 7.577], [1.959, 8.002, 2.947], [4.571, 5.846, 6.575], [7.666, 10.298, 10.36], [0.846, 4.901, 4.757], [6.49, 6.476, 0.711], [10.563, 6.475, 6.131], [6.691, 1.438, 4.406], [5.655, 1.536, 9.233], [5.197, 0.295, 11.464], [3.095, 8.361, 10.039], [4.805, 5.022, 2.057], [6.166, 7.864, 5.909], [3.095, 10.181, 1.945], [8.699, 2.625, 2.693], [1.829, 0.822, 0.96], [0.843, 1.362, 10.033], [3.361, 1.955, 10.6], [9.287, 4.552, 7.673], [10.059, 9.953, 0.234], [1.326, 9.82, 11.49], [7.325, 3.39, 8.823], [2.582, 8.489, 7.442], [11.013, 7.909, 1.713], [4.325, 3.753, 8.296], [1.127, 2.483, 5.581], [8.274, 0.956, 8.739], [4.985, 7.831, 8.259], [4.207, 3.022, 3.795], [10.309, 3.226, 11.418], [6.125, 6.99, 3.398], [9.335, 9.945, 2.69], [7.402, 8.789, 1.377], [0.01, 0.751, 7.173], [8.489, 5.288, 10.072], [8.428, 3.008, 5.318]], "Si": [[10.497, 6.305, 1.428], [9.736, 6.449, 10.173], [9.115, 9.398, 10.521], [1.781, 1.949, 11.212], [6.444, 1.13, 0.774], [1.726, 10.698, 1.188], [5.369, 6.598, 1.994], [7.196, 1.932, 9.601], [8.203, 10.814, 8.834], [1.096, 4.077, 6.106], [0.452, 0.973, 5.642], [5.891, 8.392, 4.292], [3.548, 5.011, 7.638], [10.649, 5.59, 7.524], [11.457, 4.274, 0.384], [7.961, 4.901, 8.554], [4.437, 0.731, 10.057], [5.742, 6.85, 7.15], [5.289, 3.535, 2.714], [3.289, 7.629, 8.636], [0.482, 11.205, 3.793], [7.945, 7.329, 0.877], [3.42, 8.639, 2.741], [7.619, 10.029, 2.481], [7.679, 2.647, 3.927], [10.577, 9.469, 1.73]], "Sr": [[8.011, 4.057, 0.814], [10.5, 2.489, 8.844]]}}, "run_times": ["melt and quench on the learned potential PET-MAD-S 1.6 (with VASP's single points, to correct its pressure), 6 runs (97 to 100 atoms): 5,127 to 6,934 s each on 4 vCPUs (AMD EPYC, Intel Xeon).", "r²SCAN+rVV10 relaxation in VASP, 6 runs (97 to 100 atoms): 915 to 1,745 s each on 16 vCPUs (AMD EPYC).", "r²SCAN response to a field in VASP, 4 runs (97 to 100 atoms): 1,067 to 2,643 s each on 16 vCPUs (AMD EPYC, Intel Xeon).", "r²SCAN+rVV10 force constants in VASP, 4 runs (97 to 100 atoms): 654 to 891 s each on 16 vCPUs (AMD EPYC).", "r²SCAN+rVV10 elastic constants in VASP, 6 runs (97 to 100 atoms): 788 to 1,415 s each on 16 vCPUs (AMD EPYC, Intel Xeon).", "HSE06 levels in VASP, 4 runs (97 to 100 atoms): 214 to 232 s each on 16 vCPUs (Intel Xeon).", "r²SCAN optical spectrum in VASP, 4 runs (97 to 100 atoms): 798 to 1,164 s each on 16 vCPUs (AMD EPYC)."]}